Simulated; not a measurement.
{"material": "amorphous Mo₆₀Y₂₄Ti₁₆", "nominal_atomic_percent": {"Mo": 60.0, "Ti": 16.0, "Y": 24.0}, "how_its_cells_were_made": "The learned potential PET-MAD-S 1.6 cooled 6 melts of about 100 atoms (starting temperature 1700 to 2100 K) at 13 to 16 K/ps, with its pressure corrected to DFT's, to 45% of their starting temperature, and then to 300 K in a few ps. VASP, in r²SCAN at one k-point, without spin, then relaxed each glass's atoms and volume at 0 K. So fast a quench leaves more disorder than a real glass has, and the composition may really crystallise or unmix.", "cells": 6, "density": {"method": "The volume that VASP's r²SCAN gave after the learned potential's quench.", "known_error": "Against 31 measured amorphous metals it was 3% high on average, and its root-mean-square error in a change was 9%.", "g_per_cm3": 7.29}, "resistivity": {"method": "Calculated by the Kubo–Greenwood formula, in r²SCAN without spin, by our plane-wave PAW DFT code, at 500 eV on a shifted 3×3×3 mesh. The formula's delta function is broadened to a half-width of 0.1 eV at 1/e of its height. The cells' conductivities are averaged over the axes and then over the cells. The structure is VASP's relaxed one, with no thermal motion, so the temperature enters only by the Fermi function. Spin–orbit coupling, localisation beyond the cell, and a real sample's impurities, voids and surfaces are left out.", "known_error": "It narrowly missed our bar on 93 measured amorphous metals with under 40% of Mn, Fe and Co. It was about 10% low on average, and the root-mean-square error of the logarithm was 26% (32% among films), against 53% for one constant. By a split made afterwards, the 71 that are based on transition metals give 21% against 28%, with 83% of clearly different pairs in the right order, where our bar is 85%. All ten that measure over 300 µΩ cm came out at 0.4 to 0.7 of that. Only one of the 93 held nitrogen, and none was a boride or phosphide of an early transition metal.", "numerical_tests": "In tests on other cells, a 4×4×4 mesh moved seven resistivities by −2 to +7%. In PBEsol, 200 atoms moved three glasses' by about 1%, and raised a better conductor's by 19%. Our own sum on VASP's matrix elements agreed within 3% in three cells, in r²SCAN and PBEsol.", "cautions": ["Some of these results are doubtful; see the notes after them."], "at_300_k_microohm_cm": 150.0, "its_standard_error_over_the_cells": 3.0, "by_cell_microohm_cm": {"1": 160.0, "2": 153.0, "3": 152.0, "4": 152.0, "5": 150.0, "6": 137.0}, "at_other_broadenings_microohm_cm": {"0.05 eV": 153.0, "0.2 eV": 146.0, "0.4 eV": 141.0}, "notes_on_the_results": {"cautions": ["In cells 3 and 5, the program found no broadening at which the conductivity is level at 300 K.", "Among the checked alloys that were calculated at 100 to 200 µΩ cm, one constant did as well as this method (22%), so a small difference from another such alloy may not be real."]}}, "thermal_conductivity": {"method": "The electrons' part is from the same Kubo–Greenwood sums, in r²SCAN without spin, by our plane-wave PAW DFT code. The vibrations' part is by the harmonic theory of Allen and Feldman, in r²SCAN without spin, by our plane-wave PAW DFT code. That relaxed the atoms of cells 1 and 2 again, and found the force constants by perturbation theory, at 500 eV and Γ with the levels smeared by 0.2 eV. They were interpolated to 4×4×4 wavevectors, and the theory's delta function was given a standard deviation of 0.49 meV. The structure is frozen at every temperature. Anharmonicity and the long free paths of sound waves are left out.", "known_error": "It failed our check on 17 totals from laboratories, with a root-mean-square error of the logarithm of 44%, against 42% for a guess from one resistivity for all. Without one paper's three Fe–Sn films, whose values are indirect, those are 27 and 39%. By a split made afterwards, the seven non-magnetic ones, all bulk glasses of Zr or Pd, give 9 and 15%, but are too few to judge by. The electrons' part has the resistivity's error. In five non-magnetic glasses the vibrations' part was 0.4 to 0.8 of what the measured total leaves after the Wiedemann–Franz law. Only room temperature was compared.", "cautions": ["Some of these results are doubtful; see the notes after them."], "total_at_300_k_w_per_m_k": 5.48, "electrons_part_at_300_k_w_per_m_k": 4.89, "their_lorenz_number_v2_per_k2": 2.45e-08, "vibrations_part_at_300_k_w_per_m_k": 0.59, "total_by_temperature_w_per_m_k": {"100 K": 2.1, "150 K": 2.97, "200 K": 3.81, "250 K": 4.65, "300 K": 5.48, "400 K": 7.16, "500 K": 8.86, "600 K": 10.6}, "notes_on_the_results": {"cautions": ["In cells 1 and 2, some interpolated modes away from Γ are imaginary, and are left out."]}}, "thermopower": {"method": "The same Kubo–Greenwood sums, in r²SCAN without spin, by our plane-wave PAW DFT code.", "known_error": "It isn't converged in the mesh or the broadening, and halving or doubling that flipped its sign in about a third of 270 alloys. In three papers' nine glasses, eight of them based on Ca or Ga, its sign was right, and its root-mean-square error was 4 µV/K, against 6 for guessing zero. It didn't follow their changes with composition.", "at_300_k_microvolt_per_k": 2.3, "its_standard_error_over_the_cells": 1.0, "at_other_broadenings_microvolt_per_k": {"0.05 eV": 1.0, "0.2 eV": 1.7}}, "density_of_states": {"method": "Our sums over the same levels, in r²SCAN without spin, by our plane-wave PAW DFT code, each broadened by exp(−x²/s²) with s = 0.15 eV, and counting both spins.", "known_error": "It wasn't checked against measurements. A measured Sommerfeld coefficient is larger than the bare one, by the electrons' coupling to vibrations and spins.", "at_the_fermi_level_per_ev_and_atom": 0.95, "bare_sommerfeld_coefficient_mj_per_k2_and_mole_of_atoms": 2.3, "by_depth_below_the_fermi_level_per_ev_and_atom": {"0.5 eV": 1.12, "1 eV": 1.2, "1.5 eV": 1.25, "2 eV": 1.24, "2.5 eV": 1.14, "3 eV": 1.08, "3.5 eV": 1.07, "4 eV": 0.82, "4.5 eV": 0.26, "5 eV": 0.1, "5.5 eV": 0.07, "6 eV": 0.05, "6.5 eV": 0.0, "7 eV": 0.0, "7.5 eV": 0.0, "8 eV": 0.0}}, "thermodynamics": {"method": "Our harmonic sums over the modes of cells 1 and 2, in r²SCAN without spin, by our plane-wave PAW DFT code, at constant volume and with no part for electrons or spins.", "known_error": "They weren't checked against measurements. They leave out anharmonicity, expansion, the glass transition and the configurational entropy.", "heat_capacity_j_per_g_k": {"100 K": 0.196, "150 K": 0.239, "200 K": 0.259, "250 K": 0.269, "300 K": 0.274, "400 K": 0.28, "500 K": 0.283, "600 K": 0.285}, "vibrational_entropy_at_300_k_j_per_k_and_mole_of_atoms": 36.5, "zero_point_energy_mev_per_atom": 27.8}, "run_times": ["r²SCAN ground state and Kubo–Greenwood sums in our DFT code, 6 runs (100 atoms): 368 to 448 s each on 16 vCPUs (AMD EPYC).", "r²SCAN relaxation, perturbation theory and Allen–Feldman sums in our DFT code, 2 runs (100 atoms): 3,608 to 3,805 s each on 16 vCPUs (AMD EPYC)."]}